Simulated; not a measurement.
{"formula": "EuMg2Si2", "space_group": "I4/mmm", "property": "electric field gradients and quadrupole couplings", "method": {"name": "r²SCAN", "program": "dft", "known_error": "In our tests on 74 crystals, none a known magnet or with a U, 83 quadrupole couplings lay typically 10% from the measured ones, but small ones can be far off, and in four salts with nearly degenerate d orbitals Fe's Mössbauer splittings were mostly 1.6 to 3 times too large."}, "notes": ["The gradients are for atoms at rest. Vzz is the tensor's principal value of largest size. A coupling is the size of eQVzz/h, for the isotope's tabulated quadrupole moment Q (Stone, IAEA, INDC(NDS)-0833, 2021).", "Spin–orbit coupling is left out, which can move the gradients at and beside Eu. In our tests it moved some heavy elements' by next to nothing, and Bi's in Bi₂Se₃ by over half.", "We haven't compared a gradient at Eu with measurement, so the known error doesn't cover it.", "The gradients are those of the magnetic state, whose order, uneven filling of the orbitals or slight distortion can give a site a gradient or an asymmetry that the structure's symmetry forbids. Where it makes a site's atoms differ, the largest is given. An NQR line leaves out the hyperfine field of that order, which would split it.", "The remaining notes are on the crystal's structure and ground state.", "r²SCAN puts Eu's filled 4f levels too high, which narrows the gap of a compound of divalent Eu or closes it, and its volume can be 5% too small.", "r²SCAN can choose the wrong magnetic order in a metal."], "caution": "Some of these results are doubtful; see the notes after them.", "values": {"sites": {"Eu": {"Vzz_1e21_V_per_m2": 4.31, "asymmetry": 0.0, "isotope": "151Eu", "quadrupole_coupling_size_MHz": 94.1, "highest_NQR_line_MHz": 28.2}, "Mg": {"Vzz_1e21_V_per_m2": -0.56, "asymmetry": 0.0, "Vzz_axis": "along c", "isotope": "25Mg", "quadrupole_coupling_size_MHz": 2.68, "highest_NQR_line_MHz": 0.803}, "Si": {"Vzz_1e21_V_per_m2": 2.69, "asymmetry": 0.0}}}, "structure": {"cell": {"a": 4.375, "c": 11.231}, "sites": [["Eu", "2a", 0, 0, 0], ["Mg", "4d", 0, 0.5, 0.25], ["Si", "4e", 0, 0, 0.3937]], "relaxed_in": "r²SCAN", "starting_structure": "a calculated one from the Alexandria database"}, "ground_state": {"method": "r²SCAN", "program": "dft", "energy_above_hull_meV_per_atom": 6, "magnetic_order": "ferromagnetic"}, "notes_on_the_results": {"notes": ["At Eu and Si, a coarser mesh of k-points may change the gradient by up to a quarter, or by 0.04 × 10²¹ V/m² where it is small.", "The remaining notes are on the crystal's structure and ground state.", "Learned potentials relaxed some other structures of this formula and put them higher, and DFT didn't calculate them, so one may still be lower."]}, "run_times": {"this_property": ["r²SCAN single point with electric field gradients (5 atoms, 4,000 k-points, spin-polarised): 36 s on 16 vCPUs (Intel Xeon).", "r²SCAN single point with electric field gradients (5 atoms, 1,728 k-points, spin-polarised): 61 s on 4 vCPUs (Intel Xeon).", "Together these used 14 vCPU-minutes."]}}